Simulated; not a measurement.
{"series": "Crystals of M(C12H28NP2Te2)2 (C12H28NP2Te2 is CC(C)P(=[Te])(N=P([Te-])(C(C)C)C(C)C)C(C)C)", "what_changes": "the metal M, or the crystal's form", "about": "These values are gathered from the members' own records, and the series may have further members that aren't given here. A pair of members is compared in the methods that have both. The methods disagree on it if two put it in opposite orders, each by more than any stated margin, and it's otherwise too close to tell if one is within that margin. Signs are counted likewise. A percentage is null where the mean size is within the margin. Agreement between methods doesn't show that they're right.", "quantities": [{"quantity": "the static energy of sublimation, in kJ/mol", "methods_and_checks": ["Plane-wave PAW DFT in VASP 6.6.1, at 520 eV, without spin–orbit coupling. rev-vdW-DF2 relaxed the crystal, with its cell and in its starting symmetry unless a mode at Γ proved clearly unstable, and the free molecule. r²SCAN-D4, r²SCAN+rVV10 and, in all but the dearest crystals, PBE0-D4 are single points on those structures. The compound is taken to stay this crystal and to evaporate whole: melting, other crystal forms, the loss of a ligand and decomposition weren't calculated, so a value doesn't show that it can be sublimed. In a check against measurements, rev-vdW-DF2 met our marks for enthalpies and temperatures, but missed our mark for changes between like compounds. They're mostly halides, carbonyls, cyclopentadienyls and β-diketonates, with no amide or alkoxide. Some vibrations, single points and gases' shapes were redone after its first scores. On 69 measured crystals the enthalpy's mean error was 13% in rev-vdW-DF2, 13% in r²SCAN-D4, 19% in r²SCAN+rVV10 and 11% in PBE0-D4, with biases of +8%, +3%, +17% and +3%. Part of that is the measurements', as two of one compound differ by 13% on average, in the 39 that have several. In rev-vdW-DF2 the change between 92 like pairs was off by 14 kJ/mol (81% of its mean size), with the right sign in 40 of the 53 changes of 10 kJ/mol or more. On 29, the kelvins at which a measured pressure is reached were off by 8%, 12%, 8% and 12%, in that order of methods, and the pressures by a mean 1.0, 1.6, 1.0 and 1.7 powers of ten. For the 16 metal-organics, hypothetical packings included, log10 of the calculated pressure over the measured one averaged +1.2, +1.9, +0.1 and +2.4, and 9 M(acac)3's entropies of sublimation were 12 to 20% too high, which r²SCAN+rVV10's high enthalpies offset. Hypothetical packings were off by 24% in 25 enthalpies and 15% in 6 temperatures, in rev-vdW-DF2. The worst temperature, ZrBr4's, was off by -44%."], "members": [{"member": "Zn(C12H28NP2Te2)2 in P2_1/c, COD 7008702", "rev-vdW-DF2": 227.2, "r²SCAN-D4": 197.5, "r²SCAN+rVV10": 226.6, "PBE0-D4": 198.2}, {"member": "Pd(C12H28NP2Te2)2 in P-1, COD 7002500", "note": "Free Pd(C12H28NP2Te2)2 has 1 mode under 15 cm⁻¹ in size. Unless it's only a group's turning, such a mode swings too far in the harmonic model, and each may overstate the pressure two to four times.", "rev-vdW-DF2": 227.0, "r²SCAN-D4": 196.9, "r²SCAN+rVV10": 224.3, "PBE0-D4": 202.8}, {"member": "Cd(C12H28NP2Te2)2 in P-1, COD 7008703", "rev-vdW-DF2": 218.0, "r²SCAN-D4": 189.7, "r²SCAN+rVV10": 216.9, "PBE0-D4": 194.6}, {"member": "Sn(C12H28NP2Te2)2 in C2/c, COD 4314721", "rev-vdW-DF2": 226.5, "r²SCAN-D4": 192.4, "r²SCAN+rVV10": 223.8, "PBE0-D4": 198.9}, {"member": "Pt(C12H28NP2Te2)2 in P2_12_12_1, COD 7002501", "rev-vdW-DF2": 228.1, "r²SCAN-D4": 201.7, "r²SCAN+rVV10": 228.0, "PBE0-D4": 206.9}, {"member": "Pb(C12H28NP2Te2)2 in C2/c, COD 4314722", "rev-vdW-DF2": 233.5, "r²SCAN-D4": 202.3, "r²SCAN+rVV10": 233.0, "PBE0-D4": 209.3}], "agreement": {"margin": 2.0, "all methods": {"on_each_member's_sign": {"agree": 6, "disagree": 0}, "on_each_pair's_order": {"agree": 8, "disagree": 1, "too_close_to_tell": 6}}, "r²SCAN-D4 against rev-vdW-DF2": {"on_each_member's_sign": {"agree": 6, "disagree": 0}, "on_each_pair's_order": {"agree": 8, "disagree": 0, "too_close_to_tell": 7}, "mean_difference": -30.0, "mean_absolute_difference_as_percent_of_the_mean_size": 13.2, "mean_absolute_difference_in_changes_between_members_as_percent_of_their_mean_size": 57.7}, "r²SCAN+rVV10 against rev-vdW-DF2": {"on_each_member's_sign": {"agree": 6, "disagree": 0}, "on_each_pair's_order": {"agree": 9, "disagree": 0, "too_close_to_tell": 6}, "mean_difference": -1.28, "mean_absolute_difference_as_percent_of_the_mean_size": 0.6, "mean_absolute_difference_in_changes_between_members_as_percent_of_their_mean_size": 24.4}, "PBE0-D4 against rev-vdW-DF2": {"on_each_member's_sign": {"agree": 6, "disagree": 0}, "on_each_pair's_order": {"agree": 9, "disagree": 0, "too_close_to_tell": 6}, "mean_difference": -24.9, "mean_absolute_difference_as_percent_of_the_mean_size": 11.0, "mean_absolute_difference_in_changes_between_members_as_percent_of_their_mean_size": 62.5}}}]}